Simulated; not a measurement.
{"formula": "EuGaSn", "space_group": "P6_3/mmc", "property": "Raman spectrum", "method": {"name": "harmonic modes at Γ, from force constants by displacements in r²SCAN", "program": "The DFT code, with our own scripts for the modes and their symmetries", "known_error": "In our tests on 8 metals, half of 23 measured Raman lines were met within 2.1%, but three were 13 to 15% off."}, "notes": ["The lines' areas aren't calculated.", "The magnetic order has less symmetry than the atoms, and the modes are averaged over its domains, so any splitting that it causes is left out.", "Scattering by magnons is left out.", "The k-points can move a metal's low modes far: in our tests a denser mesh raised one by half in one metal, and made a large imaginary one real in another.", "The values leave out spin–orbit coupling.", "The remaining notes are on the crystal's structure and ground state.", "r²SCAN puts Eu's filled 4f levels too high, which narrows the gap of a compound of divalent Eu or closes it, and its volume can be 5% too small.", "A non-collinear magnetic order, of which none was calculated, may be lower.", "r²SCAN can choose the wrong magnetic order in a metal."], "caution": "Some of these results are doubtful; see the notes after them.", "values": {"lines_allowed_by_symmetry": 7, "strongest_line_cm-1": null, "strongest_line_percent_of_area": null, "strongest_line_efficiency_1e-9_per_cm_per_sr": null, "total_efficiency_1e-9_per_cm_per_sr": null, "lines": [{"frequency_cm-1": 37, "symmetry": "E2g", "kinetic_energy_and_motion": "Eu 37%, Sn 36%, Ga 28%"}, {"frequency_cm-1": 78, "symmetry": "A1g", "kinetic_energy_and_motion": "Sn 55%, Ga 45%"}, {"frequency_cm-1": 81, "symmetry": "E1g", "kinetic_energy_and_motion": "Sn 71%, Ga 29%"}, {"frequency_cm-1": 112, "symmetry": "E2g", "kinetic_energy_and_motion": "Eu 59%, Sn 38%"}, {"frequency_cm-1": 127, "symmetry": "A1g", "kinetic_energy_and_motion": "Ga 55%, Sn 45%"}, {"frequency_cm-1": 195, "symmetry": "E1g", "kinetic_energy_and_motion": "Ga 71%, Sn 29%"}, {"frequency_cm-1": 197, "symmetry": "E2g", "kinetic_energy_and_motion": "Ga 69%, Sn 26%"}], "optical_modes_by_where_symmetry_allows_them": {"Raman": "2A1g + 2E1g + 3E2g", "infrared": "3A2u + 3E1u", "neither Raman nor infrared": "3B1g + 3B2u + 3E2u"}}, "structure": {"cell": {"a": 4.517, "c": 18.171}, "sites": [["Eu", "2a", 0, 0, 0], ["Eu", "2b", 0, 0, 0.25], ["Ga", "4f", "1/3", "2/3", 0.1624], ["Sn", "4f", "1/3", "2/3", 0.6155]], "relaxed_in": "r²SCAN", "starting_structure": "a measured one from the Crystallography Open Database"}, "ground_state": {"method": "r²SCAN", "program": "dft", "energy_above_hull_meV_per_atom": 0, "magnetic_order": "antiferromagnetic", "kind_of_order_is_decided_in_this_method": false}, "notes_on_the_results": {"notes": ["In r²SCAN the crystal has no gap, so any laser would be in resonance.", "A separate calculation of its harmonic spectrum, by frozen waves, found no imaginary mode at its own wavevectors.", "The remaining notes are on the crystal's structure and ground state.", "The magnetic order is undecided, since the lowest states are too close to rank with confidence.", "Spin–orbit coupling takes the ground state's density of states at the Fermi level from 0.22 to 0.34 per eV per atom."]}, "run_times": {"this_property": ["r²SCAN finite-difference Γ-point phonons with their ground state (24 atoms, 140 k-points, spin-polarised): 6.6 h on 16 vCPUs (Intel Xeon)."]}}